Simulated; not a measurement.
{"formula": "Rh3Ir2Zn", "space_group": "P4/mmm", "property": "relaxed structure and formation energy", "method": {"name": "r²SCAN", "program": "our DFT code", "known_error": "On alloys and other crystals with few anions or none in our tests, it missed measured formation enthalpies by 0.05 eV per atom and volumes by 1.5% on average. Its competing phases and elements may have used any of our builds. Put on one zero, their energies agreed within 0.13 meV per atom in nine of ten, but about one magnetic run in fifty ended in another state."}, "notes": ["A learned potential took the relaxation's first steps, and DFT finished it. No distortion of lower symmetry was looked for, except any that an order of spins or orbitals brings, so the crystal may be unstable against one.", "The values with spin–orbit coupling rest on a further run, with no atom moved. All the others leave it out. In our tests on six compounds, our DFT code and VASP differed by 0.01 eV per atom on average in the coupling's effect on the formation energy.", "The hull is built from a list of measured and predicted phases of these elements, in the same method. Most of those were relaxed by a learned potential and then loosely by DFT, which in a few left the potential's cell as it was.", "In our tests the cohesive energies of 22 transition metals missed by 0.4 eV per atom on average, and a compound carries its elements' errors in proportion.", "The states at the Fermi level are averaged over about 0.1 eV.", "A label such as Rh1 counts that element's sites, in the structure's order.", "The formation energy is relative to fcc Rh, fcc Ir and hcp Zn.", "Our list of phases has no other structure of this formula, so none was compared."], "values": {"formation_energy_eV_per_atom": -0.121, "energy_above_hull_meV_per_atom": 42, "cohesive_energy_eV_per_atom": 5.46, "band_gap_eV": 0.0, "states_at_fermi_level_per_eV_per_atom": 1.07, "unenhanced_sommerfeld_coefficient_mJ_per_K2_per_mol_of_atoms": 2.52, "density_g_per_cm3": 15.21, "volume_Å3_per_atom": 13.8, "magnetic_order": "none", "formation_energy_with_spin_orbit_eV_per_atom": -0.133, "band_gap_with_spin_orbit_eV": 0.0, "states_at_fermi_level_with_spin_orbit_per_eV_per_atom": 1.04, "dimensions_of_bonding": 3, "is_polar": false, "nearest_neighbours_Å": {"Rh–Ir": 2.67, "Rh–Zn": 2.67, "Rh–Rh": 2.71}, "neighbours": {"Rh1": "4 Rh at 2.71 Å and 8 Ir at 2.71 Å [cuboctahedron]", "Rh2": "4 Ir at 2.67 Å, 4 Zn at 2.67 Å and 4 Rh at 2.71 Å [cuboctahedron]", "Ir": "8 Rh (4 at 2.67 and 4 at 2.71 Å) and 4 Ir at 2.71 Å [cuboctahedron]", "Zn": "8 Rh at 2.67 Å and 4 Zn at 2.71 Å [cuboctahedron]"}, "shortest_distances_of_other_pairs_Å": {"Ir–Zn": 3.71}, "lowest_mixture_of_other_formulas": [{"formula": "Rh4Ir5", "space_group": "I4/mmm", "share_of_atoms": 0.5, "formation_energy_eV_per_atom": -0.028, "structure_is_from": "OQMD"}, {"formula": "RhZn", "space_group": "Pm-3m", "share_of_atoms": 0.333, "formation_energy_eV_per_atom": -0.436, "structure_is_from": "the Materials Project"}, {"formula": "Rh2Ir", "space_group": "Immm", "share_of_atoms": 0.167, "formation_energy_eV_per_atom": -0.025, "structure_is_from": "Alexandria"}], "energy_above_that_mixture_meV_per_atom": 42}, "structure": {"cell": {"a": 2.713, "c": 11.248}, "sites": [["Rh", "1a", 0, 0, 0], ["Rh", "2g", 0, 0, 0.3353], ["Ir", "2h", 0.5, 0.5, 0.1706], ["Zn", "1d", 0.5, 0.5, 0.5]], "relaxed_in": "r²SCAN", "before_relaxation": {"source": "a calculated one from the Alexandria database", "space_group": "P4/mmm", "cell": {"a": 2.743, "c": 11.346}, "sites": [["Rh", "1a", 0, 0, 0], ["Rh", "2g", 0, 0, 0.3348], ["Ir", "2h", 0.5, 0.5, 0.1704], ["Zn", "1d", 0.5, 0.5, 0.5]]}}, "notes_on_the_results": {"notes": ["No lower state came from starting with parallel or opposed spins."]}, "run_times": {"relaxation_and_ground_state": ["The learned potential PET-MAD, first guess at the structure, which DFT may not use (6 atoms): 16 s on 4 vCPUs (AMD EPYC).", "Our DFT code, r²SCAN single point, 18 runs: from 6 s (6 atoms, 392 k-points, light settings) to 26 s (12 atoms, 196 k-points, spin-polarised, light settings) on 4 vCPUs (AMD EPYC), summing to 4.1 min.", "Our DFT code, r²SCAN relaxation (6 atoms, 484 k-points, 5 steps): 16 s on 4 vCPUs (AMD EPYC).", "Our DFT code, r²SCAN single point with band energies (6 atoms, 512 k-points, bands at 241 k-points): 21 s on 4 vCPUs (AMD EPYC).", "Our DFT code, r²SCAN single point with density of states (6 atoms, 363 k-points, 2,904-point k-mesh for the density of states): 12 s on 4 vCPUs (AMD EPYC).", "Our DFT code, r²SCAN+SOC single point with density of states (6 atoms, 363 k-points, 2,904-point k-mesh for the density of states): 19 s on 16 vCPUs (AMD EPYC).", "Together these used 26 vCPU-minutes."]}}